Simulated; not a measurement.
{"formula": "ScInF4", "space_group": "C2/c", "property": "point defect", "of": {"defect": "In vacancy"}, "method": {"name": "r²SCAN supercell at one k-point, searched from several starting structures in PBEsol, corrected for its size, and set against HSE06's band edges", "program": "VASP 6.6.1, with our DFT code for the band edges and the permittivity, and pydefect 0.10.1 for the correction", "known_error": "This sort of defect wasn't checked systematically, but donors' levels deeper than 0.1 eV were 0.4 eV from measured ones on average, and anion vacancies' 0.6 eV, and localised holes were up to 0.8 eV too deep; formation energies were 0.5 eV off for Schottky and Frenkel pairs, nearly all in halides, and a like calculation of neutral oxygen vacancies was 0.8 eV off."}, "notes": ["Charges from +1 to −1 were calculated, in a supercell of 60 atoms whose images lie 10.3 Å apart. There, at one mean-value k-point, away from Γ, VASP relaxed eight defect structures with PBEsol, and then, with r²SCAN, the best at each charge that the defect held. A relaxation stops, often at its first step in the second functional, once it is predicted to gain under 4 meV more in the first or 8 meV in the second, and that gain is counted. One that runs out of steps may have up to 50 meV left. The size correction (after Kumagai and Oba) uses a static permittivity of 13 to 39 by axis.", "The remaining notes are on the crystal's structure and ground state.", "The gap of a halide in r²SCAN is typically 25 to 35% too narrow, by our tests."], "caution": "Some of these results are doubtful; see the notes after them.", "structure": {"cell": {"a": 13.426, "b": 5.235, "c": 5.733, "beta": 106.05}, "sites": [["Sc", "4c", 0.25, 0.25, 0], ["In", "4e", 0, 0.2521, 0.25], ["F", "8f", 0.1078, 0.1024, 0.9403], ["F", "8f", 0.2084, 0.4564, 0.6865]], "relaxed_in": "r²SCAN", "starting_structure": "a calculated one from the Alexandria database"}, "values": {"host_band_gap_eV": 3.67, "stable_charges": [1, 0, -1], "transition_levels": [{"charges": "+1/0", "above_valence_band_eV": null, "below_conduction_band_eV": null}, {"charges": "0/-1", "above_valence_band_eV": 1.15, "below_conduction_band_eV": 2.52, "kind": "hole localised at the defect"}], "formation_energy_with_fermi_level_at_valence_band_top_eV": {"+1": 0.27, "0": 0.53, "-1": 1.68}, "formation_energy_with_fermi_level_in_mid_gap_eV": -0.15, "growth_for_these_energies": {"favours_the_defect": "most", "chemical_potentials_from_elements_at_0_K_eV": {"In": 0.0}, "in_equilibrium_with": ["the phases into which the crystal would decompose, in its place", "elemental In"]}, "unpaired_electrons": {"+1": 0, "0": 1, "-1": 0}, "capture_of_a_carrier": {"charge_before": 0, "captures": "electron", "zero_phonon_line_eV": 2.52, "relaxation_energy_eV": 1.29, "mean_phonon_energy_meV": 38, "huang_rhys_factor": null, "classical_barrier_to_nonradiative_capture_eV": 0.29, "emission_peak_if_radiative_eV": 1.23, "emission_width_at_300_K_eV": 0.66}}, "ground_state": {"method": "r²SCAN", "program": "our DFT code", "energy_above_hull_meV_per_atom": 16, "magnetic_order": "none"}, "notes_on_the_results": {"notes": ["Aligned by the mean electrostatic potential, HSE06's valence-band top lies 0.20 eV below r²SCAN's, and its conduction-band bottom 0.46 eV above r²SCAN's, whose gap is 3.00 eV with the supercell's settings. Unless it is said below, a deep level stays put while those edges move, so its depth changes by that edge's shift.", "The level (+1/0) isn't settled, since if the localised hole comes out too deep, it comes out too near the valence band. The crossing (+1/−1) doesn't depend on that, and lies 0.71 eV above the valence-band top. At the level (0/−1) the hole is localised on a pair of In that were 3.70 Å apart. Its energy is taken from the orbital that it empties, in the distorted cell with that orbital filled, since r²SCAN would spread it out, and moves with the valence-band top from r²SCAN to HSE06.", "At a charge of −1, its 4 nearest F (at first 2.42 to 2.70 Å away) move about 0.1 Å outwards. At a charge of +1, one In atom nearby moves 2.0 Å, to lie between two empty sites, and then has 4 F at 2.09 to 2.39 Å. At a charge of 0 the defect has the localised hole. It is shared by two In, which close from 3.70 to 3.26 Å and hold 49% and 23% of its orbital.", "These energies put the crystal 16 meV per atom above its competing phases of other formulas, which is within the functional's error, so it is taken as level with them, which narrows the chemical potentials' range or fixes them.", "At a charge of 0 the defect can capture an electron from the conduction-band bottom, which frees 2.52 eV. The atoms then move, by 10.9 amu^½ Å in mass-weighted distance, and give 1.29 eV to phonons, so the emission peaks at 1.23 eV. Of that relaxation, 0.41 eV is the correction for the cell's size, mostly for the ions' polarisation beyond it. The motion and its forces are only those within the cell. By the forces that set off that motion, the phonons' mean energy is 38 meV, and so the Huang–Rhys factor is 34. That makes the band 0.52 eV wide at half its height in the cold, and 0.66 eV at 300 K. The two states' parabolas cross 0.29 eV up, which is the classical barrier to capture without light. Any error in HSE06's gap passes into these energies. Stiff modes rule the phonons' mean energy, and far softer ones the atoms' motion, so that Huang–Rhys factor can't be trusted. The electron is taken from its band's edge, though by this method it first traps itself in this crystal, by 1.08 eV, which would lower the zero-phonon line by as much. In our tests in GaN, this method's emission peaks were 0.15 to 0.9 eV too low.", "At a charge of +1 at least one starting structure didn't settle, or rearranged the whole cell, and is left out.", "By this method a hole also traps itself in the perfect crystal, by 0.72 eV, so no more than the rest of its depth binds it to the defect.", "These numbers aren't settled, and are only for information. Counted from the valence-band top, the runs put the level (+1/0) at 0.26 eV.", "F₂ is taken as no richer than at 1000 K and 1 bar, and all else is at 0 K. With the Fermi level less than 1.99 eV below the conduction-band bottom its energy is below zero, so it would form until it had pushed the Fermi level back.", "Only the nearest neighbours are listed, so longer bonds may be left out. HSE06 often makes so wide a gap too narrow, by a few tenths of an eV or, in the widest, by over 2 eV, so levels may lie further from one edge or both than is given, and one just inside the true gap may be missed. The edges' error also passes into the formation energies of charged states, and of those with a shallow or localised carrier."]}, "run_times": {"this_property": ["Our DFT code, r²SCAN single point (12 atoms, 48 k-points): 6 s on 4 vCPUs (AMD EPYC).", "Our DFT code, HSE06 single point with band energies (12 atoms, 48 k-points, bands at 2 k-points): 67 s on 16 vCPUs (AMD EPYC).", "Our DFT code, r²SCAN single point with band energies (12 atoms, 100 k-points, bands at 4 k-points): 9 s on 4 vCPUs (AMD EPYC).", "Our DFT code, r²SCAN DFPT Γ-point phonons, permittivity and Born charges with their ground state (12 atoms, 75 k-points, further k-points of its own for the field's response): 51 s on 16 vCPUs (AMD EPYC).", "pydefect, finite-size charge corrections, 15 runs: 2 to 4 s each on 4 vCPUs (AMD EPYC), summing to 45 s.", "Its runs, timed or not, include those on the perfect crystal, and any on an element, but not those behind its hull of competing phases."]}}